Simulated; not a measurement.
{"formula": "Tl3AsSe4", "space_group": "Pnma", "property": "effective masses", "method": {"name": "r²SCAN+rVV10 without spin–orbit coupling or phonons, as the bare bands' conductivity masses, averaged over each edge's carriers at 300 K", "program": "The DFT code and BoltzTraP2 26.3.1", "known_error": "In our tests against HSE06 with spin–orbit coupling, r²SCAN's mean masses were 8% off for the electrons of 12 semiconductors and 13% off for the holes of nine, which were mostly too light."}, "notes": ["A carrier's mass is the harmonic mean over directions.", "The distance to the next band is the least at one k-point, among the states within 0.1 eV of the edge.", "Spin–orbit coupling on its heavy atoms can change the masses markedly.", "Coordinates of k are in the reciprocal axes of the conventional cell.", "The remaining notes are on the crystal's structure and ground state.", "Without spin–orbit coupling, a narrow gap in r²SCAN+rVV10 of a compound of Sb, Te, Hg or Tl can be too wide as well as too narrow."], "structure": {"cell": {"a": 9.147, "b": 11.038, "c": 9.403}, "sites": [["Tl", "4c", 0.1065, 0.25, 0.1146], ["Tl", "8d", 0.0645, 0.5491, 0.3081], ["As", "4c", 0.2154, 0.25, 0.5279], ["Se", "4c", 0.1879, 0.25, 0.7761], ["Se", "4c", 0.4812, 0.25, 0.0724], ["Se", "8d", 0.1534, 0.5773, 0.9654]], "relaxed_in": "r²SCAN+rVV10", "starting_structure": "a calculated one from the Materials Project"}, "values": {"electron_mass_mₑ": 1.0, "electron_masses_by_direction_mₑ": {"along c": 0.83, "along b": 1.0, "along a": 1.3}, "electron_density_of_states_mass_mₑ": 2.0, "effective_density_of_conduction_states_at_300_K_per_cm3": 7.3e+19, "conduction_bottom_at": "near k = (0, 0, 0.23)", "distance_to_the_next_conduction_band_eV": 0.0, "hole_mass_mₑ": 0.67, "hole_masses_by_direction_mₑ": {"along b": 0.43, "along a": 0.67, "along c": 1.5}, "hole_density_of_states_mass_mₑ": 1.2, "effective_density_of_valence_states_at_300_K_per_cm3": 3.1e+19, "valence_top_at": "near k = (0, 0, 0.4)", "distance_to_the_next_valence_band_eV": 0.0}, "ground_state": {"method": "r²SCAN+rVV10", "program": "dft", "energy_above_hull_meV_per_atom": 0, "magnetic_order": "none"}, "run_times": {"this_property": ["r²SCAN+rVV10 single point with band energies, 7 runs (32 atoms, 36 k-points): from 22 s (bands at 2 k-points) to 7.0 min (bands at 320 k-points) on 16 vCPUs, summing to 15 min.", "BoltzTraP2, band interpolation and Boltzmann transport (32 atoms, 10 bands, 493 irreducible k-points): 6 s on 4 vCPUs (AMD EPYC).", "Together these used 4.1 vCPU-hours."]}}